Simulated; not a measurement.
{"formula": "CoAs2O6", "space_group": "P-31m", "property": "surface energy and band edges", "of": {"face": "(1 0 -1 1)", "termination": "O, with O at 0.26 Å and As at 0.59 Å beneath it as cut"}, "method": {"name": "r²SCAN+U (U = 2.3 eV on Co) on a slab, with HSE06 for the band edges that are marked so", "program": "dft", "known_error": "Magnets with a gap are untested, and on ten faces of other crystals ionisation energies were on average 0.8 eV too low in r²SCAN and 0.4 eV off in HSE06, and up to 1.7 and 1.1 too low. No slab in those tests had a U."}, "notes": ["The slab was started in the crystal's magnetic order, and no other was tried at the face.", "The band edges are the crystal's own, and leave out the face's states in the gap.", "The moments are sizes, for each element's outermost atoms, however deep those lie. Each is within a sphere whose radius is about 0.4 of its atom's shortest bond, so a change in that bond at the face changes the value by that alone.", "The cut breaks 6.8 As–O (1.83 Å) and 6.8 Co–O (2.14 Å) bonds per nm², for the two new faces together.", "In the slab's middle, the orbitals that have a U started from the crystal's own filling. Near its faces they went on from a thinner slab's, which had started from that too. The free atoms were slightly shaken. The outer ions' other fillings weren't searched, and one may lie lower.", "The slab is bare and stoichiometric. A learned potential (PET-OMat) chose its cut and starting positions, from which r²SCAN+U relaxed it, with its middle held. A reconstruction may have been missed.", "The remaining notes are on the crystal's structure and ground state.", "In our tests on oxides, the gap in r²SCAN with a U missed measured ones by 0.5 eV on average, and was about as often too wide as too narrow.", "r²SCAN+U can choose the wrong magnetic order, or give one to a crystal that really has none."], "caution": "Some of these results are doubtful; see the notes after them.", "values": {"surface_energy_J_per_m2": 1.04, "ionisation_energy_eV": 8.04, "electron_affinity_eV": 4.88, "ionisation_energy_hse06_eV": 8.55, "electron_affinity_hse06_eV": 4.48, "gap_at_face_eV": 2.79, "filled_surface_states_above_valence_top_eV": 0.22, "empty_surface_states_below_conduction_bottom_eV": 0.16, "tensile_surface_stress_averaged_over_directions_N_per_m": 1.8, "outer_atoms_move_out_from_slab_middle_A": {"O": -0.03}, "moment_within_spheres_of_topmost_atoms_μB": {"Co": 2.62}, "their_moment_within_spheres_in_the_crystal_μB": {"Co": 2.67}}, "structure": {"cell": {"a": 4.789, "c": 4.503}, "sites": [["Co", "1a", 0, 0, 0], ["As", "2d", "1/3", "2/3", 0.5], ["O", "6k", 0.3638, 0, 0.276]], "relaxed_in": "r²SCAN+U (U = 2.3 eV on Co)", "starting_structure": "a calculated one from the Materials Project", "slab": {"atoms": 108, "thickness_A": 18.3, "surface_cell": {"a": 4.79, "b": 12.24, "gamma": 90.0}}}, "ground_state": {"method": "r²SCAN+U", "program": "dft", "energy_above_hull_meV_per_atom": 0, "magnetic_order": "antiferromagnetic"}, "notes_on_the_results": {"notes": ["In HSE06 the crystal and the slab may have their open shells in different states, so its band edges are less sure.", "Another cut of this face gives 1.13 J/m²."]}, "run_times": {"this_property": ["The learned potential PET-OMat, first guess at the structure, which DFT may not use (18 atoms): 13 s on 4 vCPUs (AMD EPYC).", "The learned potential PET-OMat, screening and relaxations of candidate slabs, 5 runs: from 13 s (at most 96 atoms) to 5.5 min (at most 96 atoms, 7 faces) on 16 vCPUs (AMD EPYC), summing to 17 min.", "r²SCAN+U relaxation in a fixed cell, 11 runs (spin-polarised): from 34 s (18 atoms, 80 k-points, 5 steps) to 6.1 min (162 atoms, 4 k-points, cell with vacuum, 6 steps) on 16 vCPUs (AMD EPYC), summing to 35 min.", "r²SCAN+U single point, 14 runs (spin-polarised): from 20 s (36 atoms, 45 k-points) to 5.8 min (162 atoms, 10 k-points, cell with vacuum) on 16 vCPUs (AMD EPYC), summing to 22 min.", "r²SCAN+U single point (18 atoms, 80 k-points, spin-polarised): 33 s on 4 vCPUs (AMD EPYC).", "r²SCAN+U single point with band energies, 4 runs (spin-polarised, cell with vacuum): from 3.5 min (108 atoms, 10 k-points, bands at 22 k-points) to 12 min (162 atoms, 10 k-points, bands at 14 k-points) on 16 vCPUs (AMD EPYC), summing to 27 min.", "r²SCAN+U single point with band energies, 2 runs (18 atoms, bands at 1 k-point, spin-polarised): 11 s (32 k-points) and 12 s (48 k-points) on 4 vCPUs (AMD EPYC).", "HSE06 single point with band energies (18 atoms, 32 k-points, bands at 1 k-point, spin-polarised): 25 s on 16 vCPUs (AMD EPYC).", "HSE06 single point, unfinished (108 atoms, 3 k-points, spin-polarised, cell with vacuum): 5.0 h on 32 vCPUs (AMD EPYC).", "HSE06 single point, unfinished (72 atoms, 6 k-points, spin-polarised, cell with vacuum): 10 h on 16 vCPUs (AMD EPYC).", "HSE06 single point, 2 runs (72 atoms, 3 k-points, spin-polarised, cell with vacuum): 92 min to 1.8 h each on 16 vCPUs (AMD EPYC).", "Together these used 401 vCPU-hours.", "These runs were for 4 cuts of its faces together."]}}